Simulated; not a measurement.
{"formula": "Y4MgAu", "space_group": "F-43m", "property": "Mössbauer parameters", "of": {"nucleus": "197Au"}, "method": {"name": "r²SCAN", "program": "dft", "known_error": "Those of linear gold(I) were 11 to 38% too small, and those of square-planar gold(III) up to 1.9 mm/s off, most of all where the measured one is near zero. These runs use the DFT code's usual PAW data, as the ground state did."}, "notes": ["The hyperfine field rests on the calculated magnetic order, leaves out its orbital and dipolar parts, which can be as large, and isn't given as a value. It has hardly been tested at this nucleus, and may be several times off.", "Spin–orbit coupling is left out, which can move the gradients at and beside Au. In our tests it moved some heavy elements' by next to nothing, and Bi's in Bi₂Se₃ by over half.", "The gradients are those of the magnetic state, whose order, uneven filling of the orbitals or slight distortion can give a site a gradient or an asymmetry that the structure's symmetry forbids.", "The line was fitted to shifts from −1.47 to +2.45 mm/s, so one outside that range may be further off."], "caution": "The crystal's structure or ground state is in some doubt; see the notes after the results.", "values": {"sites": {"Au": {"isomer_shift_mm_per_s": null, "quadrupole_splitting_mm_per_s": 5.01, "Vzz_1e21_V_per_m2": 47.2, "asymmetry": 0, "Vzz_axis": "along ⟨111⟩", "contact_hyperfine_field_T": null}}}, "structure": {"cell": {"a": 14.021}, "sites": [["Y", "16e", 0.1026, 0.1026, 0.1026], ["Y", "24f", 0.3157, 0, 0], ["Y", "24g", 0.5611, 0.25, 0.25], ["Mg", "16e", 0.3294, 0.3294, 0.3294], ["Au", "16e", 0.894, 0.894, 0.894]], "relaxed_in": "r²SCAN", "starting_structure": "a calculated one from the Alexandria database"}, "ground_state": {"method": "r²SCAN", "program": "dft", "energy_above_hull_meV_per_atom": 11, "magnetic_order": "ferromagnetic", "kind_of_order_is_decided_in_this_method": false}, "notes_on_the_results": {"notes": ["The parameters are for atoms at rest. Velocities are for the γ ray of 77.3 keV. The splitting has the sign of eQVzz, for the ground level's tabulated quadrupole moment Q of +547 mb (Stone, IAEA, INDC(NDS)-0833, 2021).", "At Au the isomer shift comes out as +7.41 mm/s.", "At Au the calculation gives a contact hyperfine field of +6.1 T, counted as positive along the crystal's net spin moment.", "By Löwdin's projections in the DFT code, Au's d orbitals hold 9.51 electrons, and dxy + dx²−y² − (dxz + dyz)/2 − dz² is 0.00, with z along the axis of Vzz. These counts move charge from anions to cations, so they compare only between sites with like neighbours, and to about 0.03 electron. A positive imbalance makes Vzz more positive, but uneven p orbitals, which aren't counted, often outweigh it.", "The isomer shift is against a source in Pt, from the density at the nucleus by a straight line that is fitted to the measured shifts of 12 sites. It misses those by nearly a fifth of their range, so the shift isn't given as a value.", "The remaining notes are on the crystal's structure and ground state.", "The magnetic order is undecided, since the lowest states are too close to rank with confidence. DFT often gives a metal weak moments that the real one lacks, so this one's may not be real."]}, "run_times": {"this_property": ["r²SCAN single point with electric field gradients (24 atoms, 7×7×7 k-mesh, spin-polarised): 18 min on 4 vCPUs (Intel Xeon).", "r²SCAN single point with electric field gradients on a coarser k-mesh as a check (24 atoms, 5×5×5 k-mesh, spin-polarised): 8.7 min on 4 vCPUs (Intel Xeon).", "r²SCAN single point (24 atoms, 5×5×5 k-mesh, spin-polarised): 3.2 min on 16 vCPUs (Intel Xeon).", "Together these used 2.6 vCPU-hours."]}}